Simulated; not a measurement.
{"formula": "TlPt2Se3", "space_group": "P-3m1", "property": "point defect", "of": {"defect": "interstitial H"}, "method": {"name": "r²SCAN supercell at one k-point, searched from several starting structures in PBEsol, corrected for its size, and set against HSE06's band edges", "program": "VASP 6.6.1, with our DFT code for the band edges and the permittivity, and pydefect 0.10.1 for the correction", "known_error": "Hydrogen's levels were 0.07 eV from measured ones on average in eight semiconductors; formation energies were 0.5 eV off for Schottky and Frenkel pairs, nearly all in halides, and a like calculation of neutral oxygen vacancies was 0.8 eV off."}, "notes": ["Charges from +1 to −1 were calculated, in a supercell of 48 atoms whose images lie 9.6 Å apart. There, at one mean-value k-point, away from Γ, VASP relaxed twelve defect structures with PBEsol, and then, with r²SCAN, the best at each charge that the defect held. A relaxation stops, often at its first step in the second functional, once it is predicted to gain under 4 meV more in the first or 8 meV in the second, and that gain is counted. One that runs out of steps may have up to 50 meV left. The size correction (after Kumagai and Oba) uses a static permittivity of 18 to 20 by axis.", "H₂ is taken as no richer than at 1000 K and 1 bar, and all else is at 0 K."], "caution": "Some of these results are doubtful; see the notes after them.", "values": {"host_band_gap_eV": 0.99, "stable_charges": [1, 0], "transition_levels": [{"charges": "+1/0", "above_valence_band_eV": 0.65, "below_conduction_band_eV": 0.34}], "formation_energy_with_fermi_level_at_valence_band_top_eV": {"+1": 1.3, "0": 1.96, "-1": 3.03}, "formation_energy_with_fermi_level_in_mid_gap_eV": 1.8, "growth_for_these_energies": {"favours_the_defect": "most", "chemical_potentials_from_elements_at_0_K_eV": {"H": -0.71}, "in_equilibrium_with": ["H₂ gas at 1000 K and 1 bar"]}, "unpaired_electrons": {"+1": 0, "0": 1}, "capture_of_a_carrier": {"charge_before": 0, "captures": "hole", "zero_phonon_line_eV": 0.65, "relaxation_energy_eV": 0.31, "mean_phonon_energy_meV": null, "huang_rhys_factor": null, "classical_barrier_to_nonradiative_capture_eV": null, "emission_peak_if_radiative_eV": null, "emission_width_at_300_K_eV": null}}, "structure": {"cell": {"a": 7.465, "c": 6.019}, "sites": [["Tl", "2d", "1/3", "2/3", 0.3448], ["Pt", "1a", 0, 0, 0], ["Pt", "3e", 0.5, 0, 0], ["Se", "6i", 0.1695, 0.8305, 0.7916]], "relaxed_in": "r²SCAN", "starting_structure": "a calculated one from the Materials Project"}, "ground_state": {"method": "r²SCAN", "program": "our DFT code", "energy_above_hull_meV_per_atom": 0, "magnetic_order": "none"}, "notes_on_the_results": {"notes": ["Aligned by the mean electrostatic potential, HSE06's valence-band top lies 0.12 eV below r²SCAN's, and its conduction-band bottom 0.18 eV above r²SCAN's, whose gap is 0.69 eV with the supercell's settings. These values leave out spin–orbit coupling, which narrows the ground state's gap by 0.03 eV. Unless it is said below, a deep level stays put while those edges move, so its depth changes by that edge's shift.", "No negative state was found to be stable in the gap (though the crossing (0/−1) lies only 0.08 eV inside the conduction band).", "At a charge of +1, it has 1 Se at 1.48 Å. At a charge of 0, with one unpaired electron and 40% of the atoms' spin on two Pt, it has 1 Pt at 1.59 Å.", "At a charge of 0 the defect can capture a hole from the valence-band top, which frees 0.65 eV. The atoms then rearrange, by 10.2 amu^½ Å in mass-weighted distance, and give 0.31 eV to phonons, so the emission peaks at 0.34 eV. An atom moves by 1.5 Å or more, so that distance is too long if a like site lies nearer. By the forces that set off that motion, the phonons' mean energy is 74 meV, and so the Huang–Rhys factor is 4.2. That makes the band 0.36 eV wide at half its height in the cold, and 0.38 eV at 300 K. The two states' parabolas cross 0.10 eV up, which is the classical barrier to capture without light. Any error in HSE06's gap passes into these energies. One pair of parabolas doesn't describe so long a move, so the phonons' energy, the Huang–Rhys factor and the barrier can't be trusted. By these energies so much of what the capture frees goes to phonons that it would hardly give light, so its peak and width are only for information. In our tests in GaN, this method's emission peaks were 0.15 to 0.9 eV too low.", "At a charge of −1, where it isn't stable, the last carriers may be the band's own, which only so small a cell holds near the defect. Only its likeliest places were calculated, so a lower one may have been missed. Only the nearest neighbours are listed, so longer bonds may be left out.", "The remaining notes are on the crystal's structure and ground state.", "Without spin–orbit coupling, a narrow gap in r²SCAN of a compound of Sb, Te, Hg or Tl can be too wide as well as too narrow."]}, "run_times": {"this_property": ["Our DFT code, r²SCAN single point, 2 runs (12 atoms): 5 s (36 k-points) and 16 s (150 k-points) on 4 vCPUs.", "Our DFT code, HSE06 single point with band energies (12 atoms, 80 k-points, bands at 7 k-points): 3.2 min on 16 vCPUs (AMD EPYC).", "Our DFT code, HSE06 single point (12 atoms, 80 k-points): 78 s on 16 vCPUs (AMD EPYC).", "Our DFT code, r²SCAN single point with band energies (12 atoms, 80 k-points, bands at 4 k-points): 11 s on 4 vCPUs (AMD EPYC).", "Our DFT code, r²SCAN DFPT Γ-point phonons, permittivity and Born charges with their ground state (12 atoms, 5×5×5 k-mesh, 175-point k-mesh for the density and further k-points of its own for the field's response): 99 s on 16 vCPUs (AMD EPYC).", "pydefect, finite-size charge corrections, 14 runs: 2 to 3 s each on 4 vCPUs, summing to 35 s.", "Its runs, timed or not, include those on the perfect crystal, and any on an element, but not those behind its hull of competing phases."]}}